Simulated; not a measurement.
{"formula": "YMgIr", "space_group": "Pnma", "property": "Bader charges", "method": {"name": "r²SCAN, with Bader's analysis of the density", "program": "our DFT code", "known_error": "In our tests on over 100 crystals, our DFT code's and VASP's mean charges of an element differed by 0.01 e in the median, and by about 0.3 e at most, in perchlorates, where our DFT code's match a calculation with all the electrons."}, "notes": ["A Bader charge is not an oxidation state: in a salt it's usually smaller, and in an alloy it also counts how the atoms share the space.", "Our own script averages the atoms' charges, and gives any maximum of the density on a bond between two like atoms of a non-metal or metalloid to those atoms.", "Electrons between the atoms, as in an electride, count as an atom's unless the density has a maximum there.", "The values leave out spin–orbit coupling."], "structure": {"cell": {"a": 7.05, "b": 4.108, "c": 8.47}, "sites": [["Y", "4c", 0.0375, 0.25, 0.1743], ["Mg", "4c", 0.1353, 0.25, 0.5581], ["Ir", "4c", 0.2529, 0.25, 0.8701]], "relaxed_in": "r²SCAN", "starting_structure": "a calculated one from the Open Quantum Materials Database"}, "values": {"mean_charges_e": {"Y": 1.64, "Mg": 1.48, "Ir": -3.12}, "mean_basin_volumes_Å3": {"Y": 15.8, "Mg": 6.5, "Ir": 39.0}}, "ground_state": {"method": "r²SCAN", "program": "our DFT code", "energy_above_hull_meV_per_atom": 0, "magnetic_order": "none"}, "run_times": {"this_property": ["Our DFT code, r²SCAN single point with Bader charges (12 atoms, 360 k-points): 12 s on 16 vCPUs (AMD EPYC)."]}}